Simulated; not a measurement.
{"formula": "Zr2AuZn", "space_group": "P4/mmm", "property": "electric field gradients and quadrupole couplings", "method": {"name": "r²SCAN", "program": "dft", "known_error": "These runs use's own PAW data, which differ from the ground state's."}, "notes": ["The gradients are for atoms at rest. Vzz is the tensor's principal value of largest size. A coupling is the size of eQVzz/h, for the isotope's tabulated quadrupole moment Q (Stone, IAEA, INDC(NDS)-0833, 2021).", "Spin–orbit coupling is left out, which can move the gradients at and beside Au. In our tests it moved some heavy elements' by next to nothing, and Bi's in Bi₂Se₃ by over half."], "caution": "Some of these results are doubtful; see the notes after them.", "structure": {"cell": {"a": 3.115, "c": 7.817}, "sites": [["Zr", "2g", 0, 0, 0.2586], ["Au", "1c", 0.5, 0.5, 0], ["Zn", "1d", 0.5, 0.5, 0.5]], "relaxed_in": "r²SCAN", "starting_structure": "a calculated one from the Alexandria database"}, "values": {"sites": {"Zr": {"Vzz_1e21_V_per_m2": 0.74, "asymmetry": 0.0, "isotope": "91Zr", "quadrupole_coupling_size_MHz": 3.13, "highest_NQR_line_MHz": 0.94}, "Au": {"Vzz_1e21_V_per_m2": -17.5, "asymmetry": 0.0, "Vzz_axis": "along c", "isotope": "197Au", "quadrupole_coupling_size_MHz": 231, "highest_NQR_line_MHz": 116}, "Zn": {"Vzz_1e21_V_per_m2": -2.59, "asymmetry": 0.0, "isotope": "67Zn", "quadrupole_coupling_size_MHz": 7.65, "highest_NQR_line_MHz": 2.3}}}, "ground_state": {"method": "r²SCAN", "program": "dft", "energy_above_hull_meV_per_atom": 67, "magnetic_order": "none", "kind_of_order_is_decided_in_this_method": false}, "notes_on_the_results": {"notes": ["By Löwdin's projections in the DFT code, Au's d orbitals hold 9.57 electrons, and dxy + dx²−y² − (dxz + dyz)/2 − dz² is +0.03, with z along the axis of Vzz. These counts move charge from anions to cations, so they compare only between sites with like neighbours, and to about 0.03 electron. A positive imbalance makes Vzz more positive, but uneven p orbitals, which aren't counted, often outweigh it.", "The gradient at Au is less sure than the known error says. Those of linear gold(I) were 11 to 38% too small, and those of square-planar gold(III) up to 1.9 mm/s off, most of all where the measured one is near zero.", "At Zr and Zn, a coarser mesh of k-points may change the gradient by up to a quarter, or by 0.04 × 10²¹ V/m² where it is small.", "The remaining notes are on the crystal's structure and ground state.", "The magnetic order is undecided, since the lowest states are too close to rank with confidence."]}, "run_times": {"this_property": ["r²SCAN single point with electric field gradients (4 atoms, 12,500 k-points): 50 s on 4 vCPUs (Intel Xeon).", "r²SCAN single point with electric field gradients on a coarser k-mesh as a check (4 atoms, 5,054 k-points): 44 s on 4 vCPUs (Intel Xeon).", "r²SCAN single point (4 atoms, 2,700 k-points): 17 s on 4 vCPUs (AMD EPYC).", "Together these used 7.4 vCPU-minutes."]}}